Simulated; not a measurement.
{"series": "On surfaces of AlF₃, a metal atom takes 3 CH₃COO in exchange for the surface's halide", "what_changes": "the face or the site", "about": "These values are gathered from the members' own records, and the series may have further members that aren't given here. A pair of members is compared in the methods that have both. The methods disagree on it if two put it in opposite orders, each by more than any stated margin, and it's otherwise too close to tell if one is within that margin. Signs are counted likewise. A percentage is null where the mean size is within the margin. Agreement between methods doesn't show that they're right.", "quantities": [{"quantity": "the energy to take up the last ligand from its acid, in eV", "methods_and_checks": ["A model of a step in thermal atomic layer etching. Materials and reagents are varied systematically, so this pair needn't be a known or workable etch. Each value is the energy of its equation's right side less the left, so a large positive one is a very unfavourable step. What isn't in square brackets is a gas. Each gas is the one written molecule, though some would condense or form dimers, as those of Al and Ga do strongly. Plane-wave PAW DFT, with no zero-point terms. Learned potentials proposed the structures, r²SCAN+rVV10 converged them, and any other method is a single point on those. RPBE has no dispersion term, so can put a state that dispersion binds, as it does a large adsorbed molecule, far too high. This sort missed our check against the temperatures at which chlorosilanes and TiCl₄ begin to etch fluoride powders, which tests only an order. Over 17 cases, the energy of an atom's whole removal from one flat face in r²SCAN+rVV10 put 28 of 38 like pairs (74%) in the measured order, where the mark was 75% and chance gives 50%. Those cases rest on seven slabs, and no other ligand or sort of surface was tested. With two or more ligands on the atom, one search alone can miss a far lower form. "], "members": [{"member": "α-AlF₃(01-12) at its fivefold site", "note": "[Al with 2 CH₃COO] + CH₃COOH → [Al with 3 CH₃COO] + HF. With 3 CH₃COO, 1 of the surface's own F has gone to a new site, and that state's energy includes this, on which the methods can differ much. By a learned potential, the surface with 3 CH₃COO on its Al atom and 3 F fewer is metastable by about 1.9 eV.", "r²SCAN+rVV10": 0.78, "HSE06-D3(BJ)": 0.86, "rev-vdW-DF2": 0.91, "RPBE": 1.75, "ωB97M-V": 0.72}, {"member": "α-AlF₃(01-12) at its sixfold site", "note": "[Al with 2 CH₃COO] + CH₃COOH → [Al with 3 CH₃COO] + HF. By a learned potential, the surface with 3 CH₃COO on its Al atom and 3 F fewer is metastable by about 1.3 eV.", "r²SCAN+rVV10": 0.15, "HSE06-D3(BJ)": 0.21, "rev-vdW-DF2": 0.25, "RPBE": 1.07, "ωB97M-V": 0.1}, {"member": "α-AlF₃(01-12) with one added AlF₃ unit", "note": "No reliable value was found."}], "agreement": {"margin": 0.03, "all methods but RPBE": {"on_each_member's_sign": {"agree": 2, "disagree": 0}, "on_each_pair's_order": {"agree": 1, "disagree": 0}}, "all methods": {"on_each_member's_sign": {"agree": 2, "disagree": 0}, "on_each_pair's_order": {"agree": 1, "disagree": 0}}, "HSE06-D3(BJ) against r²SCAN+rVV10": {"on_each_member's_sign": {"agree": 2, "disagree": 0}, "on_each_pair's_order": {"agree": 1, "disagree": 0}, "mean_difference": 0.07, "mean_absolute_difference_as_percent_of_the_mean_size": 15.1, "mean_absolute_difference_in_changes_between_members_as_percent_of_their_mean_size": 3.2}, "rev-vdW-DF2 against r²SCAN+rVV10": {"on_each_member's_sign": {"agree": 2, "disagree": 0}, "on_each_pair's_order": {"agree": 1, "disagree": 0}, "mean_difference": 0.115, "mean_absolute_difference_as_percent_of_the_mean_size": 24.7, "mean_absolute_difference_in_changes_between_members_as_percent_of_their_mean_size": 4.8}, "ωB97M-V against r²SCAN+rVV10": {"on_each_member's_sign": {"agree": 2, "disagree": 0}, "on_each_pair's_order": {"agree": 1, "disagree": 0}, "mean_difference": -0.055, "mean_absolute_difference_as_percent_of_the_mean_size": 11.8, "mean_absolute_difference_in_changes_between_members_as_percent_of_their_mean_size": 1.6}, "RPBE against r²SCAN+rVV10": {"on_each_member's_sign": {"agree": 2, "disagree": 0}, "on_each_pair's_order": {"agree": 1, "disagree": 0}, "mean_difference": 0.945, "mean_absolute_difference_as_percent_of_the_mean_size": 203.2, "mean_absolute_difference_in_changes_between_members_as_percent_of_their_mean_size": 7.9}}}, {"quantity": "the energy for the atom to leave with its ligands, in eV", "methods_and_checks": ["A model of a step in thermal atomic layer etching. Materials and reagents are varied systematically, so this pair needn't be a known or workable etch. Each value is the energy of its equation's right side less the left, so a large positive one is a very unfavourable step. What isn't in square brackets is a gas. Each gas is the one written molecule, though some would condense or form dimers, as those of Al and Ga do strongly. Plane-wave PAW DFT, with no zero-point terms. Learned potentials proposed the structures, r²SCAN+rVV10 converged them, and any other method is a single point on those. RPBE has no dispersion term, so can put a state that dispersion binds, as it does a large adsorbed molecule, far too high. This sort missed our check against the temperatures at which chlorosilanes and TiCl₄ begin to etch fluoride powders, which tests only an order. Over 17 cases, the energy of an atom's whole removal from one flat face in r²SCAN+rVV10 put 28 of 38 like pairs (74%) in the measured order, where the mark was 75% and chance gives 50%. Those cases rest on seven slabs, and no other ligand or sort of surface was tested. With two or more ligands on the atom, one search alone can miss a far lower form. "], "members": [{"member": "α-AlF₃(01-12) at its fivefold site", "note": "[Al with 3 CH₃COO] → [vacancy] + Al(CH₃COO)₃. With 3 CH₃COO, 1 of the surface's own F has gone to a new site, and that state's energy includes this, on which the methods can differ much. By a learned potential, the surface with 3 CH₃COO on its Al atom and 3 F fewer is metastable by about 1.9 eV. In r²SCAN+rVV10 the vacancy can heal by 0.7 eV.", "r²SCAN+rVV10": 5.8, "HSE06-D3(BJ)": 5.06, "rev-vdW-DF2": 4.7, "RPBE": 1.32, "ωB97M-V": 5.73}, {"member": "α-AlF₃(01-12) at its sixfold site", "note": "[Al with 3 CH₃COO] → [vacancy] + Al(CH₃COO)₃. By a learned potential, the surface with 3 CH₃COO on its Al atom and 3 F fewer is metastable by about 1.3 eV. In r²SCAN+rVV10 the vacancy can heal by 0.8 eV.", "r²SCAN+rVV10": 6.86, "HSE06-D3(BJ)": 6.23, "rev-vdW-DF2": 5.75, "RPBE": 2.54, "ωB97M-V": 6.74}, {"member": "α-AlF₃(01-12) with one added AlF₃ unit", "note": "No reliable value was found."}], "agreement": {"margin": 0.03, "all methods but RPBE": {"on_each_member's_sign": {"agree": 2, "disagree": 0}, "on_each_pair's_order": {"agree": 1, "disagree": 0}}, "all methods": {"on_each_member's_sign": {"agree": 2, "disagree": 0}, "on_each_pair's_order": {"agree": 1, "disagree": 0}}, "HSE06-D3(BJ) against r²SCAN+rVV10": {"on_each_member's_sign": {"agree": 2, "disagree": 0}, "on_each_pair's_order": {"agree": 1, "disagree": 0}, "mean_difference": -0.685, "mean_absolute_difference_as_percent_of_the_mean_size": 10.8, "mean_absolute_difference_in_changes_between_members_as_percent_of_their_mean_size": 10.4}, "rev-vdW-DF2 against r²SCAN+rVV10": {"on_each_member's_sign": {"agree": 2, "disagree": 0}, "on_each_pair's_order": {"agree": 1, "disagree": 0}, "mean_difference": -1.1, "mean_absolute_difference_as_percent_of_the_mean_size": 17.5, "mean_absolute_difference_in_changes_between_members_as_percent_of_their_mean_size": 0.9}, "ωB97M-V against r²SCAN+rVV10": {"on_each_member's_sign": {"agree": 2, "disagree": 0}, "on_each_pair's_order": {"agree": 1, "disagree": 0}, "mean_difference": -0.095, "mean_absolute_difference_as_percent_of_the_mean_size": 1.5, "mean_absolute_difference_in_changes_between_members_as_percent_of_their_mean_size": 4.7}, "RPBE against r²SCAN+rVV10": {"on_each_member's_sign": {"agree": 2, "disagree": 0}, "on_each_pair's_order": {"agree": 1, "disagree": 0}, "mean_difference": -4.4, "mean_absolute_difference_as_percent_of_the_mean_size": 69.5, "mean_absolute_difference_in_changes_between_members_as_percent_of_their_mean_size": 15.1}}}, {"quantity": "the energy of the whole removal from this site, in eV", "methods_and_checks": ["A model of a step in thermal atomic layer etching. Materials and reagents are varied systematically, so this pair needn't be a known or workable etch. Each value is the energy of its equation's right side less the left, so a large positive one is a very unfavourable step. What isn't in square brackets is a gas. Each gas is the one written molecule, though some would condense or form dimers, as those of Al and Ga do strongly. Plane-wave PAW DFT, with no zero-point terms. Learned potentials proposed the structures, r²SCAN+rVV10 converged them, and any other method is a single point on those. RPBE has no dispersion term, so can put a state that dispersion binds, as it does a large adsorbed molecule, far too high. This sort missed our check against the temperatures at which chlorosilanes and TiCl₄ begin to etch fluoride powders, which tests only an order. Over 17 cases, the energy of an atom's whole removal from one flat face in r²SCAN+rVV10 put 28 of 38 like pairs (74%) in the measured order, where the mark was 75% and chance gives 50%. Those cases rest on seven slabs, and no other ligand or sort of surface was tested. With two or more ligands on the atom, one search alone can miss a far lower form. "], "members": [{"member": "α-AlF₃(01-12) at its fivefold site", "note": "[surface] + 3 CH₃COOH → [vacancy] + Al(CH₃COO)₃ + 3 HF. In r²SCAN+rVV10 the vacancy can heal by 0.7 eV.", "r²SCAN+rVV10": 5.25, "HSE06-D3(BJ)": 4.82, "rev-vdW-DF2": 4.53, "RPBE": 3.41, "ωB97M-V": 5.04}, {"member": "α-AlF₃(01-12) at its sixfold site", "note": "[surface] + 3 CH₃COOH → [vacancy] + Al(CH₃COO)₃ + 3 HF. In r²SCAN+rVV10 the vacancy can heal by 0.8 eV.", "r²SCAN+rVV10": 5.32, "HSE06-D3(BJ)": 4.89, "rev-vdW-DF2": 4.59, "RPBE": 3.49, "ωB97M-V": 5.1}, {"member": "α-AlF₃(01-12) with one added AlF₃ unit", "note": "[surface] + 3 CH₃COOH → [vacancy] + Al(CH₃COO)₃ + 3 HF. Its own record lists a doubt.", "r²SCAN+rVV10": 3.07, "HSE06-D3(BJ)": 2.78, "rev-vdW-DF2": 2.62, "RPBE": 1.99, "ωB97M-V": 2.89}], "agreement": {"margin": 0.03, "all methods but RPBE": {"on_each_member's_sign": {"agree": 3, "disagree": 0}, "on_each_pair's_order": {"agree": 3, "disagree": 0}}, "all methods": {"on_each_member's_sign": {"agree": 3, "disagree": 0}, "on_each_pair's_order": {"agree": 3, "disagree": 0}}, "HSE06-D3(BJ) against r²SCAN+rVV10": {"on_each_member's_sign": {"agree": 3, "disagree": 0}, "on_each_pair's_order": {"agree": 3, "disagree": 0}, "mean_difference": -0.383, "mean_absolute_difference_as_percent_of_the_mean_size": 8.4, "mean_absolute_difference_in_changes_between_members_as_percent_of_their_mean_size": 6.2}, "rev-vdW-DF2 against r²SCAN+rVV10": {"on_each_member's_sign": {"agree": 3, "disagree": 0}, "on_each_pair's_order": {"agree": 3, "disagree": 0}, "mean_difference": -0.633, "mean_absolute_difference_as_percent_of_the_mean_size": 13.9, "mean_absolute_difference_in_changes_between_members_as_percent_of_their_mean_size": 12.4}, "ωB97M-V against r²SCAN+rVV10": {"on_each_member's_sign": {"agree": 3, "disagree": 0}, "on_each_pair's_order": {"agree": 3, "disagree": 0}, "mean_difference": -0.203, "mean_absolute_difference_as_percent_of_the_mean_size": 4.5, "mean_absolute_difference_in_changes_between_members_as_percent_of_their_mean_size": 1.8}, "RPBE against r²SCAN+rVV10": {"on_each_member's_sign": {"agree": 3, "disagree": 0}, "on_each_pair's_order": {"agree": 3, "disagree": 0}, "mean_difference": -1.58, "mean_absolute_difference_as_percent_of_the_mean_size": 34.8, "mean_absolute_difference_in_changes_between_members_as_percent_of_their_mean_size": 33.8}}}]}